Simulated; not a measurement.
{"formula": "Lu2Co2O7", "space_group": "I4_1/a", "property": "magnetic ground state among collinear orders", "method": {"name": "r²SCAN+U (U = 2.3 eV on Co)", "program": "dft", "known_error": "On oxides and halides with a U in our tests, it told rightly whether a magnet has a net moment or is an antiferromagnet in 158 of 184, missed measured ordered moments by 0.3 μB on average, and gave an order to 10 of 11 that really have none. Its competing phases and elements may have used any of our builds. Put on one zero, their energies agreed within 0.13 meV per atom in nine of ten, but about one magnetic run in fifty ended in another state."}, "notes": ["The moments are spins alone, and a site's is that within a sphere whose radius is about 0.4 of its atom's shortest bond.", "A label such as O3 counts that element's sites, in the structure's order.", "In our tests on oxides, the gap in r²SCAN with a U missed measured ones by 0.5 eV on average, and was about as often too wide as too narrow.", "With a U, an order of the d orbitals can distort a crystal far more than it really does."], "caution": "Some of these results are doubtful; see the notes after them.", "structure": {"origin_choice": 2, "cell": {"a": 6.868, "c": 9.734}, "sites": [["Lu", "8c", 0, 0, 0], ["Co", "8d", 0, 0, 0.5], ["O", "4a", 0, 0.25, 0.125], ["O", "8e", 0, 0.25, 0.4205], ["O", "16f", 0.2045, 0.0448, 0.6226]], "relaxed_in": "r²SCAN+U (U = 2.3 eV on Co)", "starting_structure": "a calculated one from the Materials Project"}, "values": {"magnetic_order": "antiferromagnetic", "kind_of_order_is_decided_in_this_method": true, "net_moment_μB_per_formula_unit": 0.0, "site_moments_μB": {"Co": [1.09, -1.09], "O3": [0.04, -0.04]}, "list_of_orders": [{"order": "the ground state's order (spins opposed in 2/3 of the Co–Co pairs at 3.44 Å and 2/3 at 5.95 Å)", "energy_meV_per_magnetic_atom": -12.3}, {"order": "spins opposed in 2/3 of the Co–Co pairs at 3.44 Å and 1/3 at 5.95 Å", "energy_meV_per_magnetic_atom": -11.7}, {"order": "spins opposed in half of the Co–Co pairs at 3.44 Å and half at 5.95 Å", "energy_meV_per_magnetic_atom": -8.9}, {"order": "spins opposed in 1/3 of the Co–Co pairs at 3.44 Å and 2/3 at 5.95 Å", "energy_meV_per_magnetic_atom": -7.2}, {"order": "parallel spins", "energy_meV_per_magnetic_atom": 0}]}, "ground_state": {"method": "r²SCAN+U", "program": "dft", "energy_above_hull_meV_per_atom": 39}, "notes_on_the_results": {"notes": ["By their coarse meshes of k-points, the list's energies can be several meV off.", "The crystal's structure is within 0.1 Å of space group Fd-3m.", "The crystal's relaxation began in space group Fd-3m with 22 atoms in the primitive cell, and didn't keep that symmetry.", "Spins are opposed in 2/3 of the Co–Co pairs at 3.44 Å. The spins form alternating (110) layers, 2.4 Å apart. In the usual cubic axes of the undistorted crystal, they are (100) layers.", "This is the lowest state found from 14 collinear starts. The list's distances and energies, per Co, are from rougher runs with fewer k-points, on the structure relaxed from parallel spins. With the two compared states relaxed and with the full k-points, this state lies 12.4 meV per Co below parallel spins. The list leaves out the state without moments, which lies at +579.", "The electrons with a U may settle in several states, and this is the lowest that a search found in this cell. The orbitals with a U have less symmetry than the starting structure, and the atoms were free to follow. A run that starts from free atoms' orbitals, with high parallel spins, ends instead in a metal with moments of 2.4 μB. That lies 90 meV per atom above the lowest state that a search of the orbitals finds, with both on a starting guess that a learned potential had relaxed and DFT hadn't."]}}